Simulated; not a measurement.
{"formula": "Tl2TeBr2Cl4", "space_group": "I4/m", "property": "electric field gradients and quadrupole couplings", "method": {"name": "r²SCAN+rVV10", "program": "dft", "known_error": "In our tests on 74 crystals, 83 quadrupole couplings of various elements lay typically 10% from the measured ones, and within 25% four times in five, though small ones can be far off."}, "notes": ["The gradients are for atoms at rest. Vzz is the tensor's principal value of largest size. A coupling is the size of eQVzz/h, for the isotope's tabulated quadrupole moment Q (Stone, IAEA, INDC(NDS)-0833, 2021).", "Spin–orbit coupling is left out, which can move the gradients at and beside Tl and Te. In our tests it moved some heavy elements' by next to nothing, and Bi's in Bi₂Se₃ by over half.", "We haven't compared a gradient at Tl with measurement, so the known error doesn't cover it.", "The remaining notes are on the crystal's structure and ground state.", "Without spin–orbit coupling, the gap in r²SCAN+rVV10 of a halide of Tl or Pb is typically about 10% too narrow.", "With spin–orbit coupling a gap in r²SCAN+rVV10 is usually too narrow, so it needn't be nearer the real one than the gap without."], "structure": {"cell": {"a": 7.033, "c": 10.691}, "sites": [["Tl", "4d", 0, 0.5, 0.25], ["Te", "2a", 0, 0, 0], ["Br", "4e", 0, 0, 0.2544], ["Cl", "8h", 0.1994, 0.3017, 0]], "relaxed_in": "r²SCAN+rVV10", "starting_structure": "a calculated one, made by putting other elements into a structure from the Materials Project or the Crystallography Open Database and relaxing it with the learned potential PET-OMat"}, "values": {"sites": {"Tl": {"Vzz_1e21_V_per_m2": -1.46, "asymmetry": 0.0}, "Te": {"Vzz_1e21_V_per_m2": -7.02, "asymmetry": 0.0}, "Br": {"Vzz_1e21_V_per_m2": 31.1, "asymmetry": 0.0, "isotope": "79Br", "quadrupole_coupling_size_MHz": 232, "highest_NQR_line_MHz": 116}, "Cl": {"Vzz_1e21_V_per_m2": 15.3, "asymmetry": 0.13, "Vzz_axis": "at right angles to c (towards a neighbouring Te)", "isotope": "35Cl", "quadrupole_coupling_size_MHz": 30.1, "highest_NQR_line_MHz": 15.1}}}, "ground_state": {"method": "r²SCAN+rVV10", "program": "dft", "energy_above_hull_meV_per_atom": 0, "magnetic_order": "none"}, "notes_on_the_results": {"notes": ["Among the atoms of Cl, Vzz lies along 2 different directions.", "By Löwdin's projections, Cl's p orbital along the axis of Vzz holds 1.61 electrons, and the two across it 1.89 each on average. These counts move charge from anions to cations, so they compare only between sites with like neighbours, and to about 0.03 electron. In our tests such counts followed large changes of a gradient, but not always those of about 10%."]}, "run_times": {"this_property": ["r²SCAN+rVV10 single point with electric field gradients (9 atoms, 144 k-points): 17 s on 4 vCPUs (Intel Xeon).", "r²SCAN+rVV10 single point (9 atoms, 144 k-points): 20 s on 4 vCPUs (Intel Xeon).", "Together these used 2.5 vCPU-minutes."]}}